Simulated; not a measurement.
{"formula": "InCr2V2Te8", "space_group": "Imm2", "property": "relaxed structure and formation energy", "method": {"name": "r²SCAN+rVV10", "program": "dft"}, "notes": ["A learned potential took the relaxation's first steps, and DFT finished it. No distortion of lower symmetry was looked for, except any that an order of spins or orbitals brings, so the crystal may be unstable against one.", "The values with spin–orbit coupling rest on a further run, with no atom moved and the spins started along c. All the others leave it out.", "The hull is built from a list of measured and predicted phases of these elements, in the same method. Most of those were relaxed by a learned potential and then loosely by DFT, which in a few left the potential's cell as it was.", "In our tests the cohesive energies of 22 transition metals missed by 0.4 eV per atom on average, and a compound carries its elements' errors in proportion.", "A label such as Te1 counts that element's sites, in the structure's order.", "Our list of phases has no other structure of this formula, so none was compared.", "r²SCAN+rVV10 can give a metal moments that are too large, or that the real one lacks, and can choose the wrong order."], "caution": "Some of these results are doubtful; see the notes after them.", "structure": {"cell": {"a": 7.939, "b": 8.054, "c": 11.289}, "sites": [["In", "2a", 0, 0, 0], ["Cr", "4d", 0, 0.2338, 0.3741], ["V", "4c", 0.2156, 0, 0.6028], ["Te", "4c", 0.2438, 0, 0.3655], ["Te", "4c", 0.2752, 0, 0.8529], ["Te", "4d", 0, 0.254, 0.6165], ["Te", "4d", 0, 0.2867, 0.1314]], "relaxed_in": "r²SCAN+rVV10", "before_relaxation": {"source": "a calculated one, made by putting other elements into a structure from the Materials Project or the Crystallography Open Database and relaxing it with the learned potential PET-OMat", "space_group": "Imm2", "cell": {"a": 7.92, "b": 8.151, "c": 11.276}, "sites": [["In", "2a", 0, 0, 0], ["Cr", "4d", 0, 0.2363, 0.3733], ["V", "4c", 0.2093, 0, 0.5939], ["Te", "4c", 0.2419, 0, 0.3588], ["Te", "4c", 0.2774, 0, 0.8466], ["Te", "4d", 0, 0.2547, 0.614], ["Te", "4d", 0, 0.2919, 0.1287]]}}, "values": {"formation_energy_eV_per_atom": -0.462, "energy_above_hull_meV_per_atom": 39, "cohesive_energy_eV_per_atom": 3.54, "band_gap_eV": 0.0, "states_at_fermi_level_per_eV_per_atom": 0.18, "unenhanced_sommerfeld_coefficient_mJ_per_K2_per_mol_of_atoms": 0.43, "density_g_per_cm3": 6.17, "volume_Å3_per_atom": 27.76, "magnetic_order": "ferromagnetic", "kind_of_order_is_decided_in_this_method": true, "net_moment_μB_per_formula_unit": 9.02, "formation_energy_with_spin_orbit_eV_per_atom": -0.459, "band_gap_with_spin_orbit_eV": 0.0, "states_at_fermi_level_with_spin_orbit_per_eV_per_atom": 0.23, "dimensions_of_bonding": 3, "is_polar": true, "nearest_neighbours_Å": {"V–Te": 2.67, "Cr–Te": 2.7, "In–Te": 2.74}, "neighbours": {"In": "4 Te at 2.74 Å [InTe₄ tetrahedron, angles 106 to 115°]", "Cr": "6 Te at 2.70 to 2.80 Å [CrTe₆ octahedron, angles 78 to 94°]", "V": "6 Te (2 at 2.67, 1 at 2.69 and 3 at 2.86 Å) [VTe₆ octahedron, angles 74 to 100°]", "Te1": "1 V at 2.69 Å and 2 Cr at 2.70 Å", "Te2": "1 In at 2.74 Å, 2 Cr at 2.80 Å and 1 V at 2.86 Å", "Te3": "2 V at 2.67 Å and 1 Cr at 2.74 Å", "Te4": "1 In at 2.74 Å, 1 Cr at 2.77 Å and 2 V at 2.86 Å"}, "shortest_distances_of_other_pairs_Å": {"V–V": 3.42, "Cr–V": 3.63, "Cr–Cr": 3.77}, "lowest_mixture_of_other_formulas": [{"formula": "Cr3VTe6", "space_group": "R-3", "share_of_atoms": 0.513, "formation_energy_eV_per_atom": -0.499, "structure_is_from": "our own calculations"}, {"formula": "VTe2", "space_group": "Pa-3", "share_of_atoms": 0.282, "formation_energy_eV_per_atom": -0.547, "structure_is_by_analogy": true}, {"formula": "In7Te10", "space_group": "R32", "share_of_atoms": 0.145, "formation_energy_eV_per_atom": -0.424, "structure_is_from": "the Materials Project"}, {"formula": "In2VTe4", "space_group": "P-3m1", "share_of_atoms": 0.06, "formation_energy_eV_per_atom": -0.49, "structure_is_from": "our own calculations"}], "energy_above_that_mixture_meV_per_atom": 39}, "notes_on_the_results": {"notes": ["The states at the Fermi level are averaged over about 0.1 eV. Its bands overlap so little that this average may be what gives it most of them, so they and the Sommerfeld coefficient are only rough.", "Through its 4 Te, In shares corners with 6 Cr and 6 V. Through its 6 Te, Cr shares edges with 2 Cr and 4 V, and corners with 3 In. Through its 6 Te, V shares edges with 4 Cr and 2 V, and corners with 3 In.", "The formation energy is relative to fcc In, antiferromagnetic bcc Cr, bcc V and trigonal Te.", "It has no gap, as the valence and conduction bands overlap, by at least 0.05 eV.", "With spin–orbit coupling it has no gap, as the valence and conduction bands, of both spins together, overlap by at least 0.06 eV. Without it there is none, as they overlap by at least 0.05 eV. The two overlaps come from different k-points, so a change in them needn't all be the coupling's.", "Its bands, in r²SCAN+rVV10, touch or overlap only slightly, and that functional can close a real gap."], "on_the_method": {"known_error": "On compounds with a large volume per atom in our tests, it missed measured formation enthalpies by 0.06 eV per atom and volumes by 1.7% on average. Its competing phases and elements may have used any of our builds. Put on one zero, their energies agreed within 0.13 meV per atom in nine of ten, but about one magnetic run in fifty ended in another state."}}, "run_times": {"relaxation_and_ground_state": ["r²SCAN+rVV10 single point (13 atoms, 3×3×3 k-mesh, spin-polarised): 25 s on 4 vCPUs (AMD EPYC).", "r²SCAN+rVV10 single point, 14 runs (spin-polarised): from 15 s (13 atoms, 5×5×5 k-mesh, light settings) to 89 s (26 atoms, 144 k-points) on 16 vCPUs (AMD EPYC), summing to 8.0 min.", "r²SCAN+rVV10 relaxation, 2 runs (spin-polarised, 7 steps): 56 s (13 atoms, 5×5×5 k-mesh) and 58 s (26 atoms, 30 k-points) on 16 vCPUs (AMD EPYC).", "r²SCAN+rVV10 single point with band energies, 2 runs (13 atoms, 288 k-points, spin-polarised): 39 s (bands at 18 k-points) and 72 s (bands at 102 k-points) on 16 vCPUs (AMD EPYC).", "r²SCAN+rVV10 single point with density of states (13 atoms, 4×4×4 k-mesh, 8×8×8 k-mesh for the density of states, spin-polarised): 35 s on 16 vCPUs (AMD EPYC).", "r²SCAN+rVV10+SOC single point with density of states (13 atoms, 4×4×4 k-mesh, 8×8×8 k-mesh for the density of states): 2.0 min on 16 vCPUs (AMD EPYC).", "r²SCAN+rVV10+SOC single point with band energies (13 atoms, 4×4×4 k-mesh, bands at 16 k-points): 48 s on 16 vCPUs (AMD EPYC).", "Together these used 4.1 vCPU-hours."]}}